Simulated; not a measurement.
{"material": "amorphous Tb₀.₆Hf₀.₄O₁.₇ on GaN", "family": "amorphous insulators on GaN and silicon carbide", "design": {"channel": "GaN", "host": "Tb", "guest": "Hf", "share": 0.4, "nitrogen": 0}, "what": "one periodic stack of amorphous Tb₀.₆Hf₀.₄O₁.₇ and GaN(0001), with two interfaces", "formula": "Ga120Hf16Tb24H18N120O77", "method": "Quenched from the melt with the learned potential PET-MAD, and partly relaxed in r²SCAN (our DFT code) with the channel's inner planes held. The barriers use this stack's line-up, HSE06 edges for the channel, and dielectric-dependent PBE0 edges for the vibrating glass. The channel is two mirrored halves, whose backs are capped with hydrogen and face each other across a gap.", "check_against_measurements": {"summary": "Barriers for holes were compared with 18 photoemission values from three groups, mostly of simple oxides on GaN. A change of insulator within one group's values was 0.63 eV off, against 1.03 eV for predicting no change, but among the metal oxides alone it was hardly better than predicting no change. Barriers for electrons failed the same check (1.6 eV off, no better than no change), and oxynitrides, the interface's own dipole and the other properties are unchecked.", "properties": {"barrier for holes": {"bar": "missed, with an error in a change of 0.63 eV, where 0.5 was allowed and predicting no change gives 1.03", "least_change_taken_as_resolved": "0.65 eV"}}, "failed": {"barrier for electrons": "an error in a change of 1.63 eV, against a bar of 0.50 and 1.60 for predicting no change"}}, "known_limit": "Against 12 measured cases on GaN and SiC, ten of this method's conduction edges were within about 0.8 eV, as often high as low. MgO's was about 3 eV too low, and that of an oxide of Al and Ti 1.5 eV too high. So a change in the barrier for electrons between insulators was no better than predicting none. Where our DFT code holds a lanthanide's 4f shell in the core, it uses pslibrary's PAW files with an added f projector. That projector was set by agreement with VASP, so a repeat in VASP isn't wholly independent.", "caveats": ["The learned potential treated Tb as Y. DFT has Tb with its 4f shell in the core, so the edges leave out any 4f levels.", "By our own rule, a cell is partly crystallised if its cations' strongest Bragg peak is over half a perfect crystal's. Glassy ones have 0.15 to 0.4 of it, and some lie between.", "The hybrid's gaps of these glasses can miss those of real films by about 2 eV either way. Silica's is 9.9 eV against a measured 8.9 (Afanas'ev and Stesmans, 2000), and MgO's barriers on GaN are 2.3 eV for holes and 0.1 for electrons, against a measured 1.2 and 2.8 (Supardan and colleagues, 2019)."], "quench_ps": 13.8, "partly_crystallised": false, "strongest_bragg_peak_of_the_cations": 0.256, "barriers_ev": {"electrons": 1.628, "holes": 1.123}, "r2scan_gap_at_one_k_point_ev": 2.417, "largest_force_left_ev_angstrom": 0.328, "structure_from_learned_potential": {"lattice_angstrom": [[9.567, 5.524, 0.0], [-9.567, 5.524, 0.0], [0.0, 0.0, 45.805]], "sites_fractional": [["Ga", 0.0026, 0.4951, 0.6107], ["Ga", 0.1644, 0.8255, 0.6124], ["Ga", 0.9964, 0.9924, 0.6119], ["Ga", 0.1665, 0.3287, 0.6039], ["Ga", 0.3336, 0.6652, 0.6118], ["Ga", 0.3341, 0.1599, 0.6124], ["Ga", 0.4974, 0.4939, 0.6143], ["Ga", 0.6685, 0.8314, 0.615], ["Ga", 0.5062, 0.0008, 0.6141], ["Ga", 0.6635, 0.3318, 0.6127], ["Ga", 0.8342, 0.661, 0.6151], ["Ga", 0.8359, 0.1601, 0.6133], ["N", 0.1677, 0.664, 0.5974], ["N", 0.3342, 0.9936, 0.5993], ["N", 0.1665, 0.1607, 0.5984], ["N", 0.3339, 0.497, 0.5982], ["N", 0.5035, 0.8324, 0.5992], ["N", 0.4956, 0.3289, 0.5984], ["N", 0.6661, 0.6613, 0.6005], ["N", 0.8329, 0.9949, 0.5982], ["N", 0.6713, 0.1671, 0.5991], ["N", 0.8333, 0.4962, 0.5989], ["N", 0.9982, 0.8267, 0.5987], ["N", 0.9988, 0.3264, 0.5973], ["Ga", 0.1671, 0.667, 0.5554], ["Ga", 0.3339, 0.9986, 0.5563], ["Ga", 0.1667, 0.1637, 0.5549], ["Ga", 0.3359, 0.5019, 0.555], ["Ga", 0.5016, 0.8342, 0.5565], ["Ga", 0.4997, 0.3332, 0.556], ["Ga", 0.6673, 0.6666, 0.5572], ["Ga", 0.8325, 0.999, 0.556], ["Ga", 0.6671, 0.1667, 0.5564], ["Ga", 0.8327, 0.5, 0.5562], ["Ga", 0.9992, 0.8314, 0.5561], ["Ga", 0.9976, 0.3322, 0.5545], ["N", 0.0, 0.5, 0.5419], ["N", 0.1667, 0.8333, 0.5419], ["N", 0.0, 0.0, 0.5419], ["N", 0.1667, 0.3333, 0.5419], ["N", 0.3333, 0.6667, 0.5419], ["N", 0.3333, 0.1667, 0.5419], ["N", 0.5, 0.5, 0.5419], ["N", 0.6667, 0.8333, 0.5419], ["N", 0.5, 0.0, 0.5419], ["N", 0.6667, 0.3333, 0.5419], ["N", 0.8333, 0.6667, 0.5419], ["N", 0.8333, 0.1667, 0.5419], ["Ga", 0.0, 0.5, 0.4991], ["Ga", 0.1667, 0.8333, 0.4991], ["Ga", 0.0, 0.0, 0.4991], ["Ga", 0.1667, 0.3333, 0.4991], ["Ga", 0.3333, 0.6667, 0.4991], ["Ga", 0.3333, 0.1667, 0.4991], ["Ga", 0.5, 0.5, 0.4991], ["Ga", 0.6667, 0.8333, 0.4991], ["Ga", 0.5, 0.0, 0.4991], ["Ga", 0.6667, 0.3333, 0.4991], ["Ga", 0.8333, 0.6667, 0.4991], ["Ga", 0.8333, 0.1667, 0.4991], ["N", 0.1667, 0.6667, 0.4852], ["N", 0.3333, 1.0, 0.4852], ["N", 0.1667, 0.1667, 0.4852], ["N", 0.3333, 0.5, 0.4852], ["N", 0.5, 0.8333, 0.4852], ["N", 0.5, 0.3333, 0.4852], ["N", 0.6667, 0.6667, 0.4852], ["N", 0.8333, 1.0, 0.4852], ["N", 0.6667, 0.1667, 0.4852], ["N", 0.8333, 0.5, 0.4852], ["N", 0.0, 0.8333, 0.4852], ["N", 1.0, 0.3333, 0.4852], ["Ga", 0.1667, 0.6667, 0.4424], ["Ga", 0.3333, 1.0, 0.4424], ["Ga", 0.1667, 0.1667, 0.4424], ["Ga", 0.3333, 0.5, 0.4424], ["Ga", 0.5, 0.8333, 0.4424], ["Ga", 0.5, 0.3333, 0.4424], ["Ga", 0.6667, 0.6667, 0.4424], ["Ga", 0.8333, 1.0, 0.4424], ["Ga", 0.6667, 0.1667, 0.4424], ["Ga", 0.8333, 0.5, 0.4424], ["Ga", 0.0, 0.8333, 0.4424], ["Ga", 1.0, 0.3333, 0.4424], ["N", 0.0, 0.5, 0.4285], ["N", 0.1667, 0.8333, 0.4285], ["N", 0.0, 0.0, 0.4285], ["N", 0.1667, 0.3333, 0.4285], ["N", 0.3333, 0.6667, 0.4285], ["N", 0.3333, 0.1667, 0.4285], ["N", 0.5, 0.5, 0.4285], ["N", 0.6667, 0.8333, 0.4285], ["N", 0.5, 0.0, 0.4285], ["N", 0.6667, 0.3333, 0.4285], ["N", 0.8333, 0.6667, 0.4285], ["N", 0.8333, 0.1667, 0.4285], ["Ga", 0.0, 0.5, 0.3857], ["Ga", 0.1667, 0.8333, 0.3857], ["Ga", 0.0, 0.0, 0.3857], ["Ga", 0.1667, 0.3333, 0.3857], ["Ga", 0.3333, 0.6667, 0.3857], ["Ga", 0.3333, 0.1667, 0.3857], ["Ga", 0.5, 0.5, 0.3857], ["Ga", 0.6667, 0.8333, 0.3857], ["Ga", 0.5, 0.0, 0.3857], ["Ga", 0.6667, 0.3333, 0.3857], ["Ga", 0.8333, 0.6667, 0.3857], ["Ga", 0.8333, 0.1667, 0.3857], ["N", 0.1667, 0.6667, 0.3718], ["N", 0.3333, 1.0, 0.3718], ["N", 0.1667, 0.1667, 0.3718], ["N", 0.3333, 0.5, 0.3718], ["N", 0.5, 0.8333, 0.3718], ["N", 0.5, 0.3333, 0.3718], ["N", 0.6667, 0.6667, 0.3718], ["N", 0.8333, 1.0, 0.3718], ["N", 0.6667, 0.1667, 0.3718], ["N", 0.8333, 0.5, 0.3718], ["N", 0.0, 0.8333, 0.3718], ["N", 1.0, 0.3333, 0.3718], ["H", 0.3333, 1.0, 0.3495], ["H", 0.1667, 0.1667, 0.3495], ["H", 0.3333, 0.5, 0.3495], ["H", 0.5, 0.8333, 0.3495], ["H", 0.6667, 0.6667, 0.3495], ["H", 0.6667, 0.1667, 0.3495], ["H", 0.8333, 0.5, 0.3495], ["H", 0.0, 0.8333, 0.3495], ["H", 1.0, 0.3333, 0.3495], ["Ga", 0.0004, 0.5019, 0.9997], ["Ga", 0.1648, 0.8374, 0.9967], ["Ga", 0.9973, 0.0014, 0.0089], ["Ga", 0.1758, 0.3429, 0.0012], ["Ga", 0.3341, 0.6706, 0.9976], ["Ga", 0.327, 0.1655, 0.9974], ["Ga", 0.5053, 0.5043, 0.0004], ["Ga", 0.6623, 0.8305, 0.0019], ["Ga", 0.4971, 0.0026, 0.9962], ["Ga", 0.6656, 0.3345, 0.9976], ["Ga", 0.8322, 0.6655, 0.9998], ["Ga", 0.836, 0.1703, 0.0011], ["N", 0.1675, 0.672, 0.0124], ["N", 0.3321, 0.0017, 0.0122], ["N", 0.1655, 0.1695, 0.0144], ["N", 0.3403, 0.5094, 0.0147], ["N", 0.4976, 0.8378, 0.0131], ["N", 0.496, 0.3313, 0.0126], ["N", 0.6701, 0.669, 0.0153], ["N", 0.8298, 0.9999, 0.0153], ["N", 0.665, 0.1669, 0.0125], ["N", 0.8316, 0.4994, 0.0138], ["N", 0.9994, 0.834, 0.0138], ["N", 0.004, 0.336, 0.0143], ["Ga", 0.1674, 0.6676, 0.0556], ["Ga", 0.3336, 0.0001, 0.0553], ["Ga", 0.1694, 0.1693, 0.0576], ["Ga", 0.3352, 0.5026, 0.0568], ["Ga", 0.4984, 0.8341, 0.056], ["Ga", 0.4998, 0.3329, 0.0557], ["Ga", 0.6671, 0.6665, 0.0572], ["Ga", 0.831, 1.0, 0.0582], ["Ga", 0.6651, 0.1664, 0.0557], ["Ga", 0.8327, 0.499, 0.0563], ["Ga", 0.0003, 0.8308, 0.0573], ["Ga", 0.0007, 0.3342, 0.0567], ["N", 0.0, 0.5, 0.0707], ["N", 0.1667, 0.8333, 0.0707], ["N", 0.0, 0.0, 0.0707], ["N", 0.1667, 0.3333, 0.0707], ["N", 0.3333, 0.6667, 0.0707], ["N", 0.3333, 0.1667, 0.0707], ["N", 0.5, 0.5, 0.0707], ["N", 0.6667, 0.8333, 0.0707], ["N", 0.5, 0.0, 0.0707], ["N", 0.6667, 0.3333, 0.0707], ["N", 0.8333, 0.6667, 0.0707], ["N", 0.8333, 0.1667, 0.0707], ["Ga", 0.0, 0.5, 0.1134], ["Ga", 0.1667, 0.8333, 0.1134], ["Ga", 0.0, 0.0, 0.1134], ["Ga", 0.1667, 0.3333, 0.1134], ["Ga", 0.3333, 0.6667, 0.1134], ["Ga", 0.3333, 0.1667, 0.1134], ["Ga", 0.5, 0.5, 0.1134], ["Ga", 0.6667, 0.8333, 0.1134], ["Ga", 0.5, 0.0, 0.1134], ["Ga", 0.6667, 0.3333, 0.1134], ["Ga", 0.8333, 0.6667, 0.1134], ["Ga", 0.8333, 0.1667, 0.1134], ["N", 0.1667, 0.6667, 0.1274], ["N", 0.3333, 1.0, 0.1274], ["N", 0.1667, 0.1667, 0.1274], ["N", 0.3333, 0.5, 0.1274], ["N", 0.5, 0.8333, 0.1274], ["N", 0.5, 0.3333, 0.1274], ["N", 0.6667, 0.6667, 0.1274], ["N", 0.8333, 1.0, 0.1274], ["N", 0.6667, 0.1667, 0.1274], ["N", 0.8333, 0.5, 0.1274], ["N", 0.0, 0.8333, 0.1274], ["N", 1.0, 0.3333, 0.1274], ["Ga", 0.1667, 0.6667, 0.1701], ["Ga", 0.3333, 1.0, 0.1701], ["Ga", 0.1667, 0.1667, 0.1701], ["Ga", 0.3333, 0.5, 0.1701], ["Ga", 0.5, 0.8333, 0.1701], ["Ga", 0.5, 0.3333, 0.1701], ["Ga", 0.6667, 0.6667, 0.1701], ["Ga", 0.8333, 1.0, 0.1701], ["Ga", 0.6667, 0.1667, 0.1701], ["Ga", 0.8333, 0.5, 0.1701], ["Ga", 0.0, 0.8333, 0.1701], ["Ga", 1.0, 0.3333, 0.1701], ["N", 0.0, 0.5, 0.1841], ["N", 0.1667, 0.8333, 0.1841], ["N", 0.0, 0.0, 0.1841], ["N", 0.1667, 0.3333, 0.1841], ["N", 0.3333, 0.6667, 0.1841], ["N", 0.3333, 0.1667, 0.1841], ["N", 0.5, 0.5, 0.1841], ["N", 0.6667, 0.8333, 0.1841], ["N", 0.5, 0.0, 0.1841], ["N", 0.6667, 0.3333, 0.1841], ["N", 0.8333, 0.6667, 0.1841], ["N", 0.8333, 0.1667, 0.1841], ["Ga", 0.0, 0.5, 0.2268], ["Ga", 0.1667, 0.8333, 0.2268], ["Ga", 0.0, 0.0, 0.2268], ["Ga", 0.1667, 0.3333, 0.2268], ["Ga", 0.3333, 0.6667, 0.2268], ["Ga", 0.3333, 0.1667, 0.2268], ["Ga", 0.5, 0.5, 0.2268], ["Ga", 0.6667, 0.8333, 0.2268], ["Ga", 0.5, 0.0, 0.2268], ["Ga", 0.6667, 0.3333, 0.2268], ["Ga", 0.8333, 0.6667, 0.2268], ["Ga", 0.8333, 0.1667, 0.2268], ["N", 0.1667, 0.6667, 0.2408], ["N", 0.3333, 1.0, 0.2408], ["N", 0.1667, 0.1667, 0.2408], ["N", 0.3333, 0.5, 0.2408], ["N", 0.5, 0.8333, 0.2408], ["N", 0.5, 0.3333, 0.2408], ["N", 0.6667, 0.6667, 0.2408], ["N", 0.8333, 1.0, 0.2408], ["N", 0.6667, 0.1667, 0.2408], ["N", 0.8333, 0.5, 0.2408], ["N", 0.0, 0.8333, 0.2408], ["N", 1.0, 0.3333, 0.2408], ["H", 0.3333, 1.0, 0.263], ["H", 0.1667, 0.1667, 0.263], ["H", 0.3333, 0.5, 0.263], ["H", 0.5, 0.8333, 0.263], ["H", 0.6667, 0.6667, 0.263], ["H", 0.6667, 0.1667, 0.263], ["H", 0.8333, 0.5, 0.263], ["H", 0.0, 0.8333, 0.263], ["H", 1.0, 0.3333, 0.263], ["O", 0.7656, 0.6064, 0.7674], ["O", 0.6946, 0.0485, 0.8901], ["Tb", 0.2668, 0.5046, 0.6876], ["O", 0.0854, 0.6739, 0.9025], ["Tb", 0.4746, 0.2228, 0.9288], ["O", 0.6134, 0.3049, 0.7708], ["O", 0.3895, 0.3663, 0.91], ["Hf", 0.2567, 0.0143, 0.8599], ["O", 0.6342, 0.3213, 0.6522], ["O", 0.9448, 0.476, 0.7718], ["Tb", 0.6835, 0.0034, 0.9368], ["O", 0.8632, 0.7142, 0.8263], ["O", 0.9812, 0.2519, 0.7856], ["O", 0.0594, 0.0109, 0.7085], ["Tb", 0.7683, 0.2897, 0.8681], ["O", 0.4051, 0.0233, 0.7776], ["O", 0.0592, 0.9432, 0.8783], ["O", 0.7652, 0.8863, 0.774], ["O", 0.8924, 0.354, 0.9065], ["Hf", 0.5427, 0.0742, 0.7416], ["Hf", 0.7473, 0.799, 0.8178], ["O", 0.8503, 0.9088, 0.9194], ["O", 0.1675, 0.8029, 0.8453], ["Tb", 0.0237, 0.3274, 0.9371], ["Tb", 0.5615, 0.4974, 0.8764], ["O", 0.3364, 0.4927, 0.8574], ["Hf", 0.5794, 0.1565, 0.8085], ["O", 0.6632, 0.8294, 0.962], ["O", 0.2658, 0.3921, 0.7948], ["Tb", 0.4662, 0.3065, 0.6833], ["O", 0.0746, 0.1713, 0.9117], ["O", 0.8332, 0.6653, 0.9595], ["O", 0.1837, 0.4176, 0.7364], ["O", 0.9347, 0.508, 0.8499], ["Tb", 0.5668, 0.7833, 0.7414], ["O", 0.9921, 0.4855, 0.9603], ["O", 0.1509, 0.8532, 0.9569], ["Hf", 0.9847, 0.6014, 0.6768], ["O", 0.2176, 0.061, 0.8138], ["O", 0.4675, 0.7891, 0.8205], ["Tb", 0.7191, 0.216, 0.6763], ["O", 0.9127, 0.9866, 0.8271], ["O", 0.4204, 0.8676, 0.7312], ["O", 0.2327, 0.6723, 0.7648], ["Tb", 0.2837, 0.8099, 0.9275], ["O", 0.9452, 0.1646, 0.7229], ["Hf", 0.398, 0.5732, 0.8169], ["O", 0.2153, 0.3755, 0.9621], ["O", 0.4819, 0.4808, 0.6547], ["Tb", 0.8284, 0.5155, 0.8079], ["O", 0.8517, 0.1535, 0.6533], ["Tb", 0.0999, 0.1849, 0.8167], ["Tb", 0.9609, 0.7142, 0.8694], ["Hf", 0.188, 0.766, 0.733], ["O", 0.4278, 0.0147, 0.838], ["O", 0.6842, 0.8411, 0.856], ["O", 0.1787, 0.6483, 0.6983], ["Tb", 0.1116, 0.0006, 0.9285], ["O", 0.1449, 0.8102, 0.6537], ["O", 0.4941, 0.0023, 0.9543], ["Hf", 0.1616, 0.9815, 0.6751], ["O", 0.3412, 0.6754, 0.9563], ["O", 0.6597, 0.3353, 0.9574], ["O", 0.9769, 0.6903, 0.7185], ["Tb", 0.8924, 0.0218, 0.8755], ["O", 0.6905, 0.1069, 0.8349], ["O", 0.6936, 0.836, 0.6548], ["O", 0.2873, 0.2111, 0.8585], ["O", 0.8518, 0.1554, 0.9615], ["Hf", 0.149, 0.2206, 0.7289], ["O", 0.2919, 0.1508, 0.9579], ["Hf", 0.3743, 0.5246, 0.9362], ["O", 0.582, 0.5839, 0.8281], ["Tb", 0.3992, 0.8348, 0.6804], ["O", 0.528, 0.0128, 0.6541], ["O", 0.6567, 0.335, 0.8296], ["O", 0.1194, 0.8473, 0.7658], ["O", 0.3164, 0.1343, 0.6529], ["O", 0.0405, 0.2451, 0.8572], ["Hf", 0.2159, 0.3123, 0.8828], ["O", 0.2701, 0.941, 0.7061], ["Hf", 0.2328, 0.052, 0.7727], ["O", 0.6245, 0.338, 0.8929], ["Hf", 0.8466, 0.092, 0.7613], ["O", 0.8599, 0.421, 0.6973], ["O", 0.6843, 0.0261, 0.7234], ["Tb", 0.6522, 0.6525, 0.6807], ["O", 0.6786, 0.106, 0.7753], ["Tb", 0.5115, 0.4404, 0.7623], ["O", 0.053, 0.0665, 0.7654], ["O", 0.3829, 0.7983, 0.8839], ["Hf", 0.1232, 0.4632, 0.7764], ["Hf", 0.7157, 0.7164, 0.934], ["O", 0.0065, 0.987, 0.6518], ["O", 0.761, 0.8128, 0.7149], ["Tb", 0.1688, 0.5884, 0.8685], ["Tb", 0.7858, 0.4538, 0.7381], ["O", 0.5717, 0.2072, 0.7103], ["O", 0.3266, 0.2292, 0.748], ["O", 0.7737, 0.6238, 0.8997], ["O", 0.2526, 0.2956, 0.6918], ["Tb", 0.8645, 0.003, 0.6844], ["O", 0.2063, 0.4735, 0.9065], ["O", 0.309, 0.0226, 0.9036], ["O", 0.5929, 0.4774, 0.7166], ["O", 0.1991, 0.5747, 0.817], ["Tb", 0.2816, 0.8054, 0.8067], ["Tb", 0.9093, 0.8171, 0.7473], ["O", 0.0237, 0.4881, 0.6496], ["O", 0.5418, 0.6456, 0.9087], ["O", 0.3353, 0.6595, 0.6511], ["O", 0.4952, 0.623, 0.7744], ["Tb", 0.8423, 0.4944, 0.9306], ["Hf", 0.55, 0.9176, 0.8584], ["O", 0.4667, 0.6714, 0.7015], ["O", 0.8416, 0.6443, 0.6562], ["O", 0.5317, 0.5367, 0.9607]]}, "structure_after_r2scan": {"lattice_angstrom": [[9.567, 5.524, 0.0], [-9.567, 5.524, 0.0], [0.0, 0.0, 45.805]], "sites_fractional": [["Ga", 0.0006, 0.4957, 0.611], ["Ga", 0.1641, 0.8281, 0.6131], ["Ga", 0.9945, 0.9916, 0.6144], ["Ga", 0.1646, 0.3292, 0.6052], ["Ga", 0.3306, 0.6653, 0.6121], ["Ga", 0.3287, 0.1577, 0.6149], ["Ga", 0.4925, 0.4915, 0.6154], ["Ga", 0.6648, 0.8315, 0.6152], ["Ga", 0.5038, 0.0049, 0.6131], ["Ga", 0.6584, 0.3326, 0.6135], ["Ga", 0.8334, 0.6615, 0.6147], ["Ga", 0.8348, 0.1621, 0.6137], ["N", 0.1656, 0.6652, 0.5977], ["N", 0.3314, 0.9958, 0.5993], ["N", 0.1628, 0.1598, 0.5997], ["N", 0.3319, 0.4974, 0.5984], ["N", 0.501, 0.8338, 0.5993], ["N", 0.4897, 0.3267, 0.599], ["N", 0.663, 0.6612, 0.6013], ["N", 0.8314, 0.9946, 0.5994], ["N", 0.6714, 0.1708, 0.599], ["N", 0.8305, 0.4956, 0.599], ["N", 0.9974, 0.8287, 0.599], ["N", 0.9977, 0.3275, 0.5974], ["Ga", 0.1669, 0.6674, 0.5557], ["Ga", 0.3332, 0.9992, 0.5565], ["Ga", 0.1664, 0.1634, 0.5558], ["Ga", 0.3354, 0.5016, 0.5554], ["Ga", 0.5012, 0.8344, 0.5566], ["Ga", 0.4985, 0.3325, 0.5565], ["Ga", 0.6666, 0.6663, 0.5575], ["Ga", 0.8327, 0.9989, 0.5567], ["Ga", 0.6676, 0.1678, 0.5565], ["Ga", 0.8322, 0.4996, 0.5564], ["Ga", 0.9993, 0.8321, 0.5565], ["Ga", 0.9978, 0.3324, 0.5548], ["N", 0.0, 0.5, 0.5419], ["N", 0.1667, 0.8333, 0.5419], ["N", 0.0, 0.0, 0.5419], ["N", 0.1667, 0.3333, 0.5419], ["N", 0.3333, 0.6667, 0.5419], ["N", 0.3333, 0.1667, 0.5419], ["N", 0.5, 0.5, 0.5419], ["N", 0.6667, 0.8333, 0.5419], ["N", 0.5, 0.0, 0.5419], ["N", 0.6667, 0.3333, 0.5419], ["N", 0.8333, 0.6667, 0.5419], ["N", 0.8333, 0.1667, 0.5419], ["Ga", 0.0, 0.5, 0.4991], ["Ga", 0.1667, 0.8333, 0.4991], ["Ga", 0.0, 0.0, 0.4991], ["Ga", 0.1667, 0.3333, 0.4991], ["Ga", 0.3333, 0.6667, 0.4991], ["Ga", 0.3333, 0.1667, 0.4991], ["Ga", 0.5, 0.5, 0.4991], ["Ga", 0.6667, 0.8333, 0.4991], ["Ga", 0.5, 0.0, 0.4991], ["Ga", 0.6667, 0.3333, 0.4991], ["Ga", 0.8333, 0.6667, 0.4991], ["Ga", 0.8333, 0.1667, 0.4991], ["N", 0.1667, 0.6667, 0.4852], ["N", 0.3333, 1.0, 0.4852], ["N", 0.1667, 0.1667, 0.4852], ["N", 0.3333, 0.5, 0.4852], ["N", 0.5, 0.8333, 0.4852], ["N", 0.5, 0.3333, 0.4852], ["N", 0.6667, 0.6667, 0.4852], ["N", 0.8333, 1.0, 0.4852], ["N", 0.6667, 0.1667, 0.4852], ["N", 0.8333, 0.5, 0.4852], ["N", 0.0, 0.8333, 0.4852], ["N", 1.0, 0.3333, 0.4852], ["Ga", 0.1667, 0.6667, 0.4424], ["Ga", 0.3333, 1.0, 0.4424], ["Ga", 0.1667, 0.1667, 0.4424], ["Ga", 0.3333, 0.5, 0.4424], ["Ga", 0.5, 0.8333, 0.4424], ["Ga", 0.5, 0.3333, 0.4424], ["Ga", 0.6667, 0.6667, 0.4424], ["Ga", 0.8333, 1.0, 0.4424], ["Ga", 0.6667, 0.1667, 0.4424], ["Ga", 0.8333, 0.5, 0.4424], ["Ga", 0.0, 0.8333, 0.4424], ["Ga", 1.0, 0.3333, 0.4424], ["N", 0.0, 0.5, 0.4285], ["N", 0.1667, 0.8333, 0.4285], ["N", 0.0, 0.0, 0.4285], ["N", 0.1667, 0.3333, 0.4285], ["N", 0.3333, 0.6667, 0.4285], ["N", 0.3333, 0.1667, 0.4285], ["N", 0.5, 0.5, 0.4285], ["N", 0.6667, 0.8333, 0.4285], ["N", 0.5, 0.0, 0.4285], ["N", 0.6667, 0.3333, 0.4285], ["N", 0.8333, 0.6667, 0.4285], ["N", 0.8333, 0.1667, 0.4285], ["Ga", 0.0, 0.5, 0.3857], ["Ga", 0.1667, 0.8333, 0.3857], ["Ga", 0.0, 0.0, 0.3857], ["Ga", 0.1667, 0.3333, 0.3857], ["Ga", 0.3333, 0.6667, 0.3857], ["Ga", 0.3333, 0.1667, 0.3857], ["Ga", 0.5, 0.5, 0.3857], ["Ga", 0.6667, 0.8333, 0.3857], ["Ga", 0.5, 0.0, 0.3857], ["Ga", 0.6667, 0.3333, 0.3857], ["Ga", 0.8333, 0.6667, 0.3857], ["Ga", 0.8333, 0.1667, 0.3857], ["N", 0.1667, 0.6667, 0.3718], ["N", 0.3333, 1.0, 0.3718], ["N", 0.1667, 0.1667, 0.3718], ["N", 0.3333, 0.5, 0.3718], ["N", 0.5, 0.8333, 0.3718], ["N", 0.5, 0.3333, 0.3718], ["N", 0.6667, 0.6667, 0.3718], ["N", 0.8333, 1.0, 0.3718], ["N", 0.6667, 0.1667, 0.3718], ["N", 0.8333, 0.5, 0.3718], ["N", 0.0, 0.8333, 0.3718], ["N", 1.0, 0.3333, 0.3718], ["H", 0.3333, 1.0, 0.3495], ["H", 0.1667, 0.1667, 0.3495], ["H", 0.3333, 0.5, 0.3495], ["H", 0.5, 0.8333, 0.3495], ["H", 0.6667, 0.6667, 0.3495], ["H", 0.6667, 0.1667, 0.3495], ["H", 0.8333, 0.5, 0.3495], ["H", 0.0, 0.8333, 0.3495], ["H", 1.0, 0.3333, 0.3495], ["Ga", 0.0006, 0.5016, 0.9987], ["Ga", 0.1668, 0.838, 0.9964], ["Ga", 0.9988, 0.0025, 0.0084], ["Ga", 0.1759, 0.3434, 0.0007], ["Ga", 0.336, 0.6717, 0.9978], ["Ga", 0.3277, 0.1657, 0.9977], ["Ga", 0.5065, 0.5049, 0.0009], ["Ga", 0.6644, 0.8322, 0.0006], ["Ga", 0.4989, 0.0049, 0.9964], ["Ga", 0.6675, 0.3359, 0.998], ["Ga", 0.8334, 0.6664, 0.9993], ["Ga", 0.8332, 0.169, 0.9985], ["N", 0.1681, 0.6712, 0.012], ["N", 0.3328, 0.0019, 0.0125], ["N", 0.1667, 0.171, 0.0144], ["N", 0.3407, 0.5096, 0.0146], ["N", 0.5001, 0.8392, 0.0128], ["N", 0.4974, 0.3318, 0.0129], ["N", 0.6722, 0.6714, 0.015], ["N", 0.8311, 0.0019, 0.0143], ["N", 0.6665, 0.1682, 0.0126], ["N", 0.8338, 0.5013, 0.0136], ["N", 0.0009, 0.8349, 0.0135], ["N", 0.0021, 0.3341, 0.0133], ["Ga", 0.1672, 0.6673, 0.0553], ["Ga", 0.3337, 0.0, 0.0553], ["Ga", 0.1695, 0.1696, 0.0575], ["Ga", 0.335, 0.5025, 0.0567], ["Ga", 0.4989, 0.8343, 0.0557], ["Ga", 0.4999, 0.3328, 0.0558], ["Ga", 0.6676, 0.6672, 0.0569], ["Ga", 0.8308, 0.0005, 0.0574], ["Ga", 0.6657, 0.1666, 0.0555], ["Ga", 0.8331, 0.4994, 0.0561], ["Ga", 0.0004, 0.8309, 0.057], ["Ga", 0.9999, 0.3335, 0.056], ["N", 0.0, 0.5, 0.0707], ["N", 0.1667, 0.8333, 0.0707], ["N", 0.0, 0.0, 0.0707], ["N", 0.1667, 0.3333, 0.0707], ["N", 0.3333, 0.6667, 0.0707], ["N", 0.3333, 0.1667, 0.0707], ["N", 0.5, 0.5, 0.0707], ["N", 0.6667, 0.8333, 0.0707], ["N", 0.5, 0.0, 0.0707], ["N", 0.6667, 0.3333, 0.0707], ["N", 0.8333, 0.6667, 0.0707], ["N", 0.8333, 0.1667, 0.0707], ["Ga", 0.0, 0.5, 0.1134], ["Ga", 0.1667, 0.8333, 0.1134], ["Ga", 0.0, 0.0, 0.1134], ["Ga", 0.1667, 0.3333, 0.1134], ["Ga", 0.3333, 0.6667, 0.1134], ["Ga", 0.3333, 0.1667, 0.1134], ["Ga", 0.5, 0.5, 0.1134], ["Ga", 0.6667, 0.8333, 0.1134], ["Ga", 0.5, 0.0, 0.1134], ["Ga", 0.6667, 0.3333, 0.1134], ["Ga", 0.8333, 0.6667, 0.1134], ["Ga", 0.8333, 0.1667, 0.1134], ["N", 0.1667, 0.6667, 0.1274], ["N", 0.3333, 1.0, 0.1274], ["N", 0.1667, 0.1667, 0.1274], ["N", 0.3333, 0.5, 0.1274], ["N", 0.5, 0.8333, 0.1274], ["N", 0.5, 0.3333, 0.1274], ["N", 0.6667, 0.6667, 0.1274], ["N", 0.8333, 1.0, 0.1274], ["N", 0.6667, 0.1667, 0.1274], ["N", 0.8333, 0.5, 0.1274], ["N", 0.0, 0.8333, 0.1274], ["N", 1.0, 0.3333, 0.1274], ["Ga", 0.1667, 0.6667, 0.1701], ["Ga", 0.3333, 1.0, 0.1701], ["Ga", 0.1667, 0.1667, 0.1701], ["Ga", 0.3333, 0.5, 0.1701], ["Ga", 0.5, 0.8333, 0.1701], ["Ga", 0.5, 0.3333, 0.1701], ["Ga", 0.6667, 0.6667, 0.1701], ["Ga", 0.8333, 1.0, 0.1701], ["Ga", 0.6667, 0.1667, 0.1701], ["Ga", 0.8333, 0.5, 0.1701], ["Ga", 0.0, 0.8333, 0.1701], ["Ga", 1.0, 0.3333, 0.1701], ["N", 0.0, 0.5, 0.1841], ["N", 0.1667, 0.8333, 0.1841], ["N", 0.0, 0.0, 0.1841], ["N", 0.1667, 0.3333, 0.1841], ["N", 0.3333, 0.6667, 0.1841], ["N", 0.3333, 0.1667, 0.1841], ["N", 0.5, 0.5, 0.1841], ["N", 0.6667, 0.8333, 0.1841], ["N", 0.5, 0.0, 0.1841], ["N", 0.6667, 0.3333, 0.1841], ["N", 0.8333, 0.6667, 0.1841], ["N", 0.8333, 0.1667, 0.1841], ["Ga", 0.0, 0.5, 0.2268], ["Ga", 0.1667, 0.8333, 0.2268], ["Ga", 0.0, 0.0, 0.2268], ["Ga", 0.1667, 0.3333, 0.2268], ["Ga", 0.3333, 0.6667, 0.2268], ["Ga", 0.3333, 0.1667, 0.2268], ["Ga", 0.5, 0.5, 0.2268], ["Ga", 0.6667, 0.8333, 0.2268], ["Ga", 0.5, 0.0, 0.2268], ["Ga", 0.6667, 0.3333, 0.2268], ["Ga", 0.8333, 0.6667, 0.2268], ["Ga", 0.8333, 0.1667, 0.2268], ["N", 0.1667, 0.6667, 0.2408], ["N", 0.3333, 1.0, 0.2408], ["N", 0.1667, 0.1667, 0.2408], ["N", 0.3333, 0.5, 0.2408], ["N", 0.5, 0.8333, 0.2408], ["N", 0.5, 0.3333, 0.2408], ["N", 0.6667, 0.6667, 0.2408], ["N", 0.8333, 1.0, 0.2408], ["N", 0.6667, 0.1667, 0.2408], ["N", 0.8333, 0.5, 0.2408], ["N", 0.0, 0.8333, 0.2408], ["N", 1.0, 0.3333, 0.2408], ["H", 0.3333, 1.0, 0.263], ["H", 0.1667, 0.1667, 0.263], ["H", 0.3333, 0.5, 0.263], ["H", 0.5, 0.8333, 0.263], ["H", 0.6667, 0.6667, 0.263], ["H", 0.6667, 0.1667, 0.263], ["H", 0.8333, 0.5, 0.263], ["H", 0.0, 0.8333, 0.263], ["H", 1.0, 0.3333, 0.263], ["O", 0.7686, 0.6171, 0.764], ["O", 0.7349, 0.0838, 0.8867], ["Tb", 0.2604, 0.5088, 0.6881], ["O", 0.0984, 0.6777, 0.8989], ["Tb", 0.4779, 0.2177, 0.9303], ["O", 0.6051, 0.3241, 0.7761], ["O", 0.4016, 0.3661, 0.9112], ["Hf", 0.2696, 0.0183, 0.8583], ["O", 0.6206, 0.3252, 0.6528], ["O", 0.9237, 0.4728, 0.7736], ["Tb", 0.6605, 0.989, 0.9318], ["O", 0.886, 0.7424, 0.8233], ["O", 0.0165, 0.2806, 0.7922], ["O", 0.0491, 0.0251, 0.711], ["Tb", 0.767, 0.2915, 0.8658], ["O", 0.4152, 0.0185, 0.7754], ["O", 0.068, 0.9534, 0.8749], ["O", 0.7638, 0.8836, 0.7749], ["O", 0.9307, 0.3874, 0.8997], ["Hf", 0.5349, 0.0627, 0.7353], ["Hf", 0.7557, 0.809, 0.8174], ["O", 0.8626, 0.9128, 0.9175], ["O", 0.1816, 0.8112, 0.8453], ["Tb", 0.0222, 0.3233, 0.9356], ["Tb", 0.5719, 0.4979, 0.8764], ["O", 0.3651, 0.4937, 0.8588], ["Hf", 0.5793, 0.1615, 0.8057], ["O", 0.6708, 0.8347, 0.9606], ["O", 0.321, 0.3855, 0.7975], ["Tb", 0.4433, 0.2961, 0.6861], ["O", 0.084, 0.1746, 0.9111], ["O", 0.8365, 0.6667, 0.959], ["O", 0.1668, 0.4193, 0.7394], ["O", 0.9214, 0.5102, 0.8464], ["Tb", 0.5755, 0.7831, 0.7419], ["O", 0.9907, 0.4823, 0.9593], ["O", 0.1559, 0.8523, 0.9566], ["Hf", 0.9918, 0.6141, 0.6762], ["O", 0.2465, 0.0625, 0.8121], ["O", 0.476, 0.7896, 0.8245], ["Tb", 0.7213, 0.23, 0.6758], ["O", 0.9103, 0.0214, 0.8206], ["O", 0.4228, 0.8541, 0.7273], ["O", 0.2236, 0.6852, 0.7655], ["Tb", 0.2867, 0.8068, 0.9261], ["O", 0.9158, 0.1388, 0.7362], ["Hf", 0.4077, 0.5717, 0.8183], ["O", 0.2131, 0.3766, 0.9617], ["O", 0.4692, 0.4741, 0.6555], ["Tb", 0.7938, 0.5201, 0.8069], ["O", 0.8556, 0.1623, 0.6536], ["Tb", 0.1421, 0.2005, 0.8177], ["Tb", 0.9714, 0.7238, 0.867], ["Hf", 0.2082, 0.7875, 0.7305], ["O", 0.4476, 0.0211, 0.839], ["O", 0.7086, 0.8574, 0.8566], ["O", 0.1686, 0.6432, 0.7004], ["Tb", 0.1163, 0.9989, 0.927], ["O", 0.1417, 0.8135, 0.6538], ["O", 0.4945, 0.0104, 0.955], ["Hf", 0.1441, 0.9676, 0.6796], ["O", 0.3484, 0.6784, 0.9566], ["O", 0.6651, 0.3393, 0.9581], ["O", 0.024, 0.7693, 0.7086], ["Tb", 0.9122, 0.0419, 0.8742], ["O", 0.7087, 0.1167, 0.8277], ["O", 0.6666, 0.835, 0.6563], ["O", 0.2921, 0.2122, 0.8576], ["O", 0.8336, 0.153, 0.9584], ["Hf", 0.1329, 0.2223, 0.7325], ["O", 0.291, 0.1495, 0.9584], ["Hf", 0.3813, 0.5276, 0.9368], ["O", 0.6071, 0.5936, 0.827], ["Tb", 0.4795, 0.8449, 0.6769], ["O", 0.5302, 0.0293, 0.6523], ["O", 0.6404, 0.3266, 0.832], ["O", 0.1211, 0.8531, 0.7636], ["O", 0.2962, 0.1223, 0.6551], ["O", 0.0667, 0.275, 0.8576], ["Hf", 0.2345, 0.3179, 0.8841], ["O", 0.2998, 0.995, 0.7149], ["Hf", 0.2462, 0.0551, 0.7695], ["O", 0.6418, 0.3417, 0.896], ["Hf", 0.8583, 0.1003, 0.7784], ["O", 0.8602, 0.4434, 0.6982], ["O", 0.6594, 0.0293, 0.706], ["Tb", 0.6536, 0.6413, 0.6808], ["O", 0.6806, 0.1116, 0.7683], ["Tb", 0.4915, 0.4401, 0.7631], ["O", 0.0721, 0.0786, 0.7701], ["O", 0.4672, 0.8699, 0.8945], ["Hf", 0.1046, 0.4787, 0.7763], ["Hf", 0.7272, 0.7244, 0.9327], ["O", 0.9956, 0.9785, 0.6547], ["O", 0.7576, 0.813, 0.714], ["Tb", 0.1137, 0.5256, 0.8679], ["Tb", 0.7574, 0.4378, 0.7384], ["O", 0.5865, 0.2331, 0.7133], ["O", 0.3221, 0.2358, 0.745], ["O", 0.7849, 0.6301, 0.8988], ["O", 0.2306, 0.2967, 0.6941], ["Tb", 0.8549, 0.0123, 0.6875], ["O", 0.2181, 0.4763, 0.9067], ["O", 0.3106, 0.0236, 0.903], ["O", 0.5862, 0.4774, 0.7164], ["O", 0.2087, 0.5666, 0.8165], ["Tb", 0.2948, 0.8086, 0.8075], ["Tb", 0.919, 0.8366, 0.7464], ["O", 0.0223, 0.49, 0.6499], ["O", 0.5492, 0.6455, 0.9091], ["O", 0.3377, 0.6621, 0.6513], ["O", 0.4934, 0.6346, 0.776], ["Tb", 0.84, 0.4926, 0.9289], ["Hf", 0.5743, 0.9362, 0.8577], ["O", 0.47, 0.6556, 0.7033], ["O", 0.8387, 0.6452, 0.6552], ["O", 0.5338, 0.5364, 0.9617]]}, "definitions": "The barrier for holes is the channel's valence edge less the insulator's, and that for electrons is the insulator's conduction edge less the channel's. By our own rule, the glass's valence edge passes over one filled level for every 20 anions, which in oxides usually puts it 0.2 to 0.7 eV under the highest, and with nitrogen can put it further. Its conduction edge passes over up to as many empty levels that are spread over fewer than ten atoms.", "run_times": ["r²SCAN and HSE06 on the channel's crystal in our DFT code (4 atoms): 11 s on 16 vCPUs (Intel Xeon).", "melt, quench and vibrations of the glass with PET-MAD, 6 runs (100 atoms): 2,439 to 3,209 s each on 4 vCPUs (AMD EPYC).", "r²SCAN relaxation of the glass in our DFT code, 6 runs (100 atoms): 208 to 530 s each on 16 vCPUs (AMD EPYC, Intel Xeon).", "levels of the glass in our DFT code, once with HSE06 and twice with dielectric-dependent PBE0, 6 runs (100 atoms): 342 to 630 s each on 16 vCPUs (AMD EPYC).", "melt and quench of the insulator on the channel with PET-MAD, 10 runs (285 atoms): 802 to 1,976 s each on 16 vCPUs (AMD EPYC, Intel Xeon).", "r²SCAN relaxation of the stack in our DFT code, 10 runs (375 atoms): 409 to 925 s each on 16 vCPUs (AMD EPYC, Intel Xeon)."]}